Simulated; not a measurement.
{"formula": "TaCoRu", "space_group": "P6_3/mmc", "property": "Mössbauer parameters", "of": {"nucleus": "99Ru"}, "method": {"name": "r²SCAN", "program": "dft", "known_error": "In our tests its isomer shifts missed 11 measured ones by 0.06 mm/s on average, of a range of 1.9."}, "notes": ["The parameters are for atoms at rest. Velocities are for the γ ray of 89.4 keV. The coupling is eQVzz, for the excited level's tabulated quadrupole moment Q of +231 mb (Stone, IAEA, INDC(NDS)-0833, 2021).", "The hyperfine field rests on the calculated magnetic order, leaves out its orbital and dipolar parts, which can be as large, and isn't given as a value. In our tests on two oxides, with parallel spins, it was 0.9 and 2.9 times the measured one.", "The isomer shift is against Ru metal, from the density at the nucleus by a straight line that is fitted to the measured shifts of 11 sites. Four of those are complex ions, which we calculated in salts of our own choice. We haven't compared this nucleus's calculated couplings with measured ones.", "Spin–orbit coupling is left out, which can move the gradients at and beside Ta. In our tests it moved some heavy elements' by next to nothing, and Bi's in Bi₂Se₃ by over half.", "The gradients are those of the magnetic state, whose order, uneven filling of the orbitals or slight distortion can give a site a gradient or an asymmetry that the structure's symmetry forbids.", "The remaining notes are on the crystal's structure and ground state.", "r²SCAN puts the magnetic metals Cr, Fe and Co too low in energy beside many of their compounds, so one that has been made can seem unstable, most of all where that element is among its competing phases."], "caution": "The crystal's structure or ground state is in some doubt; see the notes after the results.", "values": {"sites": {"Ru": {"isomer_shift_mm_per_s": 0.04, "quadrupole_coupling_mm_per_s": -0.01, "Vzz_1e21_V_per_m2": -0.067, "asymmetry": 0, "Vzz_axis": "along c (towards a neighbouring Ru)", "contact_hyperfine_field_T": null}}}, "structure": {"cell": {"a": 4.226, "c": 5.279}, "sites": [["Ta", "2c", "1/3", "2/3", 0.25], ["Co", "2d", "1/3", "2/3", 0.75], ["Ru", "2a", 0, 0, 0]], "relaxed_in": "r²SCAN", "starting_structure": "a calculated one from the Alexandria database"}, "ground_state": {"method": "r²SCAN", "program": "dft", "energy_above_hull_meV_per_atom": 55, "magnetic_order": "antiferromagnetic", "kind_of_order_is_decided_in_this_method": false}, "notes_on_the_results": {"notes": ["At Ru the calculation gives a contact hyperfine field of zero.", "By Löwdin's projections, Ru's d orbitals hold 7.34 electrons, and dxy + dx²−y² − (dxz + dyz)/2 − dz² is +0.10, with z along the axis of Vzz. These counts move charge from anions to cations, so they compare only between sites with like neighbours, and to about 0.03 electron. A positive imbalance makes Vzz more positive, but uneven p orbitals, which aren't counted, often outweigh it.", "The remaining notes are on the crystal's structure and ground state.", "The magnetic order is undecided, since the lowest states are too close to rank with confidence. DFT often gives a metal weak moments that the real one lacks, so this one's may not be real."]}, "run_times": {"this_property": ["r²SCAN single point with electric field gradients (6 atoms, 5,776 k-points, spin-polarised): 1.9 min on 16 vCPUs (AMD EPYC).", "r²SCAN single point with electric field gradients (6 atoms, 2,700 k-points, spin-polarised): 3.3 min on 4 vCPUs (AMD EPYC).", "r²SCAN single point (6 atoms, 1,440 k-points, spin-polarised): 2.6 min on 4 vCPUs (AMD EPYC).", "Together these used 53 vCPU-minutes."]}}